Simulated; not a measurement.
{"formula": "Mg2CdBr6·12H2O", "space_group": "R-3", "property": "band gap", "method": {"name": "HSE06, without phonons or spin–orbit coupling, but for the values that name the coupling", "program": "dft", "known_error": "In our tests on crystals of molecules or rare-gas atoms, HSE06's gap was 2 to 4.6 eV narrower than our G₀W₀'s and 3.8 narrower than one measured band gap, though 0.3 above one edge of absorption."}, "notes": ["Coordinates of k are in the reciprocal axes of the conventional cell."], "structure": {"cell": {"a": 10.227, "c": 17.784}, "sites": [["Mg", "6c", 0, 0, 0.323], ["Cd", "3a", 0, 0, 0], ["O", "18f", 0.0673, 0.1912, 0.3861], ["O", "18f", 0.07, 0.1874, 0.7437], ["H", "18f", -0.0022, 0.7799, 0.588], ["H", "18f", 0.0315, 0.1805, 0.7947], ["H", "18f", 0.0536, 0.5546, 0.4084], ["H", "18f", 0.0872, 0.8292, 0.4011], ["Br", "18f", 0.0757, 0.8273, 0.0926]], "relaxed_in": "r²SCAN+rVV10", "starting_structure": "a calculated one from the Materials Project"}, "values": {"band_gap_eV": 4.89, "gap_type": "indirect, but nearly direct", "valence_top_at": "zone-boundary point k = (0.5, 0, 0.5)", "conduction_bottom_at": "Γ", "least_direct_gap_eV": 4.91, "least_direct_gap_at": "Γ", "band_gap_with_spin_orbit_eV": 4.8}, "ground_state": {"method": "r²SCAN+rVV10", "program": "dft", "energy_above_hull_meV_per_atom": 0, "band_gap_eV": 4.19, "magnetic_order": "none"}, "notes_on_the_results": {"notes": ["The gap with spin–orbit coupling is HSE06's, less the 0.09 eV that the coupling takes from the gap in r²SCAN on this structure."]}, "run_times": {"this_property": ["HSE06 single point with band energies (45 atoms, 3×3×3 k-mesh, bands at 3 k-points): 39 s on 16 vCPUs (AMD EPYC).", "r²SCAN single point (45 atoms, 3×3×3 k-mesh): 11 s on 4 vCPUs (AMD EPYC).", "r²SCAN single point (45 atoms, 80 k-points): 8 s on 16 vCPUs (AMD EPYC).", "r²SCAN single point with band energies, 2 runs (45 atoms, 3×3×3 k-mesh): 9 s (bands at 25 k-points) and 13 s (bands at 44 k-points) on 16 vCPUs (AMD EPYC).", "r²SCAN+SOC single point with band energies (45 atoms, 3×3×3 k-mesh, with a search for the band edges over many further k-points): 17 s on 16 vCPUs (AMD EPYC).", "Together these used 24 vCPU-minutes.", "Of these, the runs added for a study of the band edges with spin–orbit coupling (methods run: r²SCAN, r²SCAN+SOC) used 13 vCPU-minutes.", "A calculation may also rest on runs that weren't added for it."]}}